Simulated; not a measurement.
{"material": "amorphous Si₉₁Zr₉ oxynitride with 62% N", "family": "silicate glasses and oxynitrides", "design": {"base": "Si", "second": "Zr", "second_percent": 9, "third": null, "third_percent": 0, "fourth": null, "fourth_percent": 0, "nitrogen": 62}, "nominal_atomic_percent": {"N": 37.46, "O": 22.96, "Si": 36.02, "Zr": 3.56}, "method": "One cell of this glass, which learned potentials quenched from the melt and DFT then relaxed. One cell's values scatter about the glass's. Springs kept the hot anions from pairing. So fast a quench leaves more disorder than a real glass has, and the composition may really crystallise or unmix. VASP then calculated the cells in r²SCAN+rVV10 at one k-point, without spin. A cell counts as relaxed if no force is over 0.15 eV/Å. A learned potential proposes how the ions follow a strain or a field, and directions in which it slides are pinned. That can leave one cell's modulus a fifth too high. The moduli are Voigt's averages, an upper bound. Neighbours are counted within 1.32 times the cation's usual distance to its three nearest anions, and their means are over the cations. The mean bond length averages each kind of bond's median. The formation energy is from the elements' crystals and molecules, whose runs had their own cutoff and k-meshes, with no correction. The electrons' responses are plain r²SCAN's. The spectrum is of independent electrons on a finer mesh, with the empty bands raised by HSE06's shift. Tauc's line is fitted where α is 30,000 to 200,000 per cm, and no gap is given where it ends well below the cells' lowest transitions. The index is at 633 nm, from ε∞ in a finite field, with that spectrum's dispersion.", "check_against_measurements": {"summary": "Against measurements on dense films and bulk glasses of oxides and oxynitrides, this method's mean error, and its root-mean-square error in a change, were: density 1% low and 5% (45 cases); Young's modulus 18% low and 21% (29 cases); index 1% high and 3% (34 cases); dielectric constant κ 3% low and 37% (76 cases); Tauc gap 13% low and 23% (31 cases, and 1 with no value). Over amorphous materials of all sorts, they were 1% high and 2% for 50 bond lengths, and 1% high and 13% for 53 coordination numbers. No formation energy or thermal conductivity was compared.", "properties": {"density": {"bar": "met", "least_change_taken_as_resolved": "12%"}, "Young's modulus": {"bar": "missed, with an error in a change of 21% (23% among films), against a bar of 11% and 64% for predicting no change", "least_change_taken_as_resolved": "26%"}, "refractive index": {"bar": "missed, with an error in a change of 4.1% among films, against a bar of 3.5% and 19% for predicting no change", "least_change_taken_as_resolved": "7%"}, "dielectric constant κ": {"bar": "missed, with an error in a change of 37% (45% among films), against a bar of 15% and 90% for predicting no change", "least_change_taken_as_resolved": "45%"}, "Tauc gap": {"bar": "missed, with an error in a change of 23%, against a bar of 9% and 39% for predicting no change", "least_change_taken_as_resolved": "26%"}, "mean bond length": {"bar": "missed, with an error in a change of 2.7% among films, against a bar of 2% and 22% for predicting no change", "least_change_taken_as_resolved": "4%"}, "mean coordination number": {"bar": "missed, with an error in a change of 13% (15% among films), against a bar of 10% and 69% for predicting no change", "least_change_taken_as_resolved": "17%"}}}, "atoms_in_the_cell": {"N": 38, "O": 23, "Si": 36, "Zr": 4}, "density_g_per_cm3": 3.146, "youngs_modulus_gpa": 194.198, "mean_coordination": 4.175, "mean_bond_length_angstrom": 1.769, "formation_energy_ev_per_atom": -1.738, "static_dielectric_constant": 8.025, "refractive_index": 1.923, "tauc_gap_ev": 3.797, "bulk_modulus_gpa": 129.767, "shear_modulus_gpa": 77.643, "electronic_dielectric_constant": 3.591, "hse06_gap_between_levels_at_gamma_ev": 3.626, "failures": [], "structure_from_the_learned_potential": {"cubic_cell_side_angstrom": 10.636, "positions_angstrom": {"N": [[8.762, 1.895, 2.311], [8.691, 7.042, 1.409], [3.141, 4.552, 2.135], [3.95, 6.909, 8.832], [5.177, 4.313, 8.799], [0.339, 6.873, 5.899], [0.859, 3.027, 2.616], [4.625, 7.4, 4.19], [8.615, 9.968, 1.46], [9.166, 9.806, 8.957], [3.087, 7.634, 6.455], [5.957, 3.025, 6.567], [5.128, 4.664, 4.31], [1.777, 8.625, 4.46], [9.309, 4.823, 3.287], [3.694, 4.551, 6.808], [5.523, 6.232, 1.701], [9.429, 8.494, 3.783], [0.975, 8.854, 7.706], [8.3, 6.276, 6.119], [0.55, 8.79, 1.794], [9.718, 4.114, 0.863], [3.092, 2.923, 4.514], [9.506, 1.64, 10.193], [1.369, 6.048, 8.137], [0.678, 6.026, 1.846], [2.883, 5.315, 10.511], [9.569, 9.252, 6.097], [2.894, 7.098, 2.028], [6.793, 8.529, 0.08], [5.562, 6.774, 6.954], [6.045, 0.472, 1.859], [4.206, 1.701, 8.098], [2.733, 0.054, 6.366], [2.463, 5.745, 4.495], [1.723, 0.477, 3.654], [6.849, 8.645, 5.307], [6.281, 2.38, 3.73]], "O": [[9.521, 7.315, 8.387], [5.643, 3.603, 0.766], [1.65, 7.662, 10.265], [0.423, 0.836, 7.882], [4.559, 9.463, 7.894], [7.501, 3.24, 9.639], [7.152, 6.238, 3.736], [6.354, 8.775, 2.728], [7.274, 8.345, 7.933], [3.022, 10.032, 1.601], [0.463, 0.624, 1.316], [5.758, 0.404, 6.401], [4.277, 9.934, 4.322], [2.307, 2.483, 10.11], [7.026, 5.709, 10.262], [8.697, 1.546, 7.578], [2.466, 0.014, 9.079], [4.376, 0.883, 10.588], [7.858, 3.947, 5.111], [3.484, 1.776, 2.217], [6.73, 0.093, 9.204], [7.849, 0.151, 4.164], [9.823, 4.119, 8.806]], "Si": [[4.648, 5.635, 7.856], [2.101, 5.729, 2.85], [9.125, 3.329, 10.018], [1.459, 7.497, 1.21], [1.443, 10.244, 2.136], [4.305, 0.233, 7.067], [9.782, 3.295, 2.517], [3.458, 4.436, 5.1], [9.639, 0.798, 8.678], [9.477, 8.565, 2.075], [5.567, 6.165, 3.489], [6.88, 9.645, 1.424], [7.273, 1.225, 3.064], [9.628, 5.644, 1.799], [1.627, 10.398, 7.704], [4.356, 7.924, 7.531], [3.844, 5.913, 1.183], [2.632, 10.119, 4.738], [8.273, 5.431, 4.607], [2.389, 6.473, 9.388], [4.607, 3.275, 7.512], [7.076, 7.425, 6.557], [8.347, 9.38, 4.864], [6.279, 4.248, 10.068], [1.514, 7.337, 7.047], [9.885, 8.793, 7.774], [0.03, 8.288, 5.012], [3.268, 1.341, 9.516], [2.102, 2.159, 3.437], [6.984, 6.901, 0.745], [6.323, 3.46, 5.019], [9.487, 0.826, 1.11], [7.479, 9.298, 9.227], [2.999, 7.366, 4.797], [4.27, 0.493, 1.497], [5.537, 8.829, 4.184]], "Zr": [[1.573, 3.877, 0.659], [6.785, 1.482, 7.742], [4.827, 3.305, 2.551], [9.971, 5.699, 7.463]]}}, "structure_relaxed_by_dft": {"cubic_cell_side_angstrom": 10.631, "positions_angstrom": {"N": [[8.752, 1.895, 2.314], [8.684, 7.04, 1.406], [3.147, 4.548, 2.116], [3.938, 6.909, 8.824], [5.174, 4.307, 8.807], [0.341, 6.871, 5.887], [0.867, 3.035, 2.599], [4.626, 7.395, 4.182], [8.606, 9.965, 1.451], [9.162, 9.803, 8.963], [3.086, 7.639, 6.442], [5.942, 3.026, 6.573], [5.115, 4.659, 4.31], [1.772, 8.626, 4.447], [9.311, 4.825, 3.289], [3.697, 4.558, 6.811], [5.522, 6.234, 1.688], [9.423, 8.514, 3.774], [0.966, 8.847, 7.697], [8.308, 6.282, 6.104], [0.548, 8.784, 1.791], [9.699, 4.115, 0.865], [3.073, 2.926, 4.519], [9.502, 1.642, 10.194], [1.362, 6.041, 8.119], [0.681, 6.024, 1.832], [2.891, 5.297, 10.482], [9.56, 9.242, 6.095], [2.895, 7.091, 2.016], [6.788, 8.523, 0.076], [5.57, 6.779, 6.972], [6.034, 0.468, 1.865], [4.183, 1.703, 8.099], [2.735, 0.053, 6.367], [2.467, 5.746, 4.48], [1.72, 0.48, 3.656], [6.846, 8.64, 5.3], [6.259, 2.371, 3.739]], "O": [[9.512, 7.3, 8.396], [5.673, 3.596, 0.782], [1.643, 7.645, 10.254], [0.429, 0.834, 7.885], [4.564, 9.458, 7.887], [7.507, 3.237, 9.611], [7.148, 6.227, 3.724], [6.354, 8.768, 2.726], [7.297, 8.359, 7.914], [3.017, 10.023, 1.602], [0.455, 0.614, 1.325], [5.773, 0.419, 6.415], [4.28, 9.932, 4.327], [2.291, 2.469, 10.125], [7.028, 5.701, 10.258], [8.701, 1.541, 7.572], [2.468, 10.627, 9.081], [4.367, 0.885, 10.59], [7.845, 3.943, 5.098], [3.482, 1.771, 2.229], [6.722, 0.099, 9.214], [7.847, 0.161, 4.17], [9.852, 4.109, 8.815]], "Si": [[4.655, 5.633, 7.865], [2.104, 5.719, 2.84], [9.13, 3.326, 10.018], [1.461, 7.502, 1.209], [1.439, 10.233, 2.146], [4.312, 0.237, 7.066], [9.781, 3.29, 2.523], [3.449, 4.438, 5.104], [9.642, 0.795, 8.685], [9.47, 8.563, 2.064], [5.563, 6.158, 3.481], [6.873, 9.642, 1.42], [7.265, 1.23, 3.069], [9.625, 5.646, 1.799], [1.63, 10.386, 7.702], [4.351, 7.92, 7.523], [3.844, 5.908, 1.166], [2.63, 10.12, 4.737], [8.271, 5.426, 4.601], [2.383, 6.462, 9.374], [4.588, 3.275, 7.517], [7.079, 7.423, 6.55], [8.341, 9.381, 4.864], [6.284, 4.24, 10.066], [1.512, 7.339, 7.036], [9.868, 8.786, 7.775], [0.029, 8.29, 5.0], [3.258, 1.332, 9.517], [2.096, 2.158, 3.435], [6.979, 6.898, 0.745], [6.308, 3.453, 5.027], [9.479, 0.824, 1.114], [7.476, 9.297, 9.223], [3.001, 7.366, 4.783], [4.266, 0.485, 1.503], [5.537, 8.823, 4.183]], "Zr": [[1.552, 3.899, 0.636], [6.796, 1.507, 7.766], [4.817, 3.294, 2.555], [9.963, 5.692, 7.457]]}}, "run_times": ["melt and quench on the learned potential PET-MAD-S 1.6 (with VASP's single points, to correct its pressure), 6 runs (96 to 101 atoms): 6,078 to 7,705 s each on 4 vCPUs (AMD EPYC).", "r²SCAN+rVV10 relaxation in VASP, 6 runs (96 to 101 atoms): 195 to 420 s each on 16 vCPUs (AMD EPYC, Intel Xeon).", "r²SCAN response to a field in VASP, 4 runs (96 to 101 atoms): 705 to 5,355 s each on 16 vCPUs (AMD EPYC, Intel Xeon).", "r²SCAN+rVV10 force constants in VASP, 4 runs (96 to 101 atoms): 371 to 732 s each on 16 vCPUs (AMD EPYC, Intel Xeon).", "r²SCAN+rVV10 elastic constants in VASP, 6 runs (96 to 101 atoms): 542 to 986 s each on 16 vCPUs (AMD EPYC, Intel Xeon).", "HSE06 levels in VASP, 4 runs (96 to 101 atoms): 94 to 155 s each on 16 vCPUs (AMD EPYC, Intel Xeon).", "r²SCAN optical spectrum in VASP, 4 runs (96 to 101 atoms): 413 to 599 s each on 16 vCPUs (AMD EPYC, Intel Xeon)."]}